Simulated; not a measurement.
{"formula": "LaTiSbO6", "space_group": "P312", "property": "Seebeck coefficient against doping and temperature", "of": {"carriers": "holes"}, "method": {"name": "Boltzmann equation at a constant relaxation time, on r²SCAN's bands with spin–orbit coupling", "program": "The DFT code and BoltzTraP2 26.3.1", "known_error": "In our only tests with gaps over 1 eV in r²SCAN, on three oxides and TiCoSb, whose gaps reach 2.2 eV, it fell short of all 14 measured coefficients, typically by a third."}, "notes": ["BoltzTraP2 interpolated the bands from 99 k-points that symmetry leaves distinct, and misses further points near the edges by about 2 meV.", "Each mass is that of one parabolic band with as many holes and the same conductivity or Seebeck coefficient.", "The values without an axis are for grains of all orientations side by side.", "While one sign of carrier conducts, the coefficient depends on how the relaxation time changes with energy, and not on its length. The second set of values has scattering in proportion to the density of states, which in doped crystals missed measurements by more, nearly always falling short, and sometimes had the wrong sign.", "Doping only moves the Fermi level in the static crystal's bands, which is crude at 10²¹ per cm³. Phonon drag and polarons are left out, and whether the crystal can be so doped or so heated isn't calculated.", "The remaining notes are on the crystal's structure and ground state.", "In a wide-gap oxide of Ti, V, Nb, Ta, Mo or W, the gap in r²SCAN is typically 0 to 15% below the measured edge of absorption, by our tests."], "caution": "Some of these results are doubtful; see the notes after them.", "values": {"net_doping_per_cm3": [1e+18, 1e+19, 1e+20, 1e+21], "seebeck_coefficient_microvolt_per_K": {"300 K": [824, 626, 427, 226], "600 K": [876, 678, 479, 281], "900 K": [908, 710, 511, 313]}, "seebeck_coefficient_with_scattering_by_density_of_states_microvolt_per_K": {"300 K": [834, 635, 437, 237], "600 K": [873, 675, 476, 277], "900 K": [900, 702, 504, 305]}, "seebeck_coefficient_by_axis_microvolt_per_K": {"a": {"300 K": [803, 605, 406, 206], "600 K": [875, 677, 478, 282], "900 K": [922, 724, 526, 329]}, "c": {"300 K": [837, 639, 440, 239], "600 K": [876, 678, 480, 280], "900 K": [900, 701, 503, 304]}}, "conductivity_over_relaxation_time_1e18_per_ohm_m_s": {"300 K": [0.0037, 0.037, 0.37, 3.6], "600 K": [0.0031, 0.031, 0.31, 3.1], "900 K": [0.0028, 0.028, 0.28, 2.8]}, "conductivity_over_relaxation_time_by_axis_1e18_per_ohm_m_s": {"a": {"300 K": [0.0022, 0.022, 0.22, 2.0], "600 K": [0.0017, 0.017, 0.17, 1.6], "900 K": [0.0015, 0.015, 0.15, 1.5]}, "c": {"300 K": [0.0066, 0.067, 0.67, 6.6], "600 K": [0.006, 0.06, 0.6, 6.0], "900 K": [0.0053, 0.053, 0.53, 5.2]}}, "fermi_level_below_the_valence_band_top_eV": {"300 K": [-0.2, -0.14, -0.08, -0.02], "600 K": [-0.44, -0.32, -0.2, -0.07], "900 K": [-0.69, -0.51, -0.33, -0.14]}, "conductivity_mass_in_electron_masses": {"300 K": [7.7, 7.7, 7.7, 7.9], "600 K": [9.0, 9.0, 9.0, 9.2], "900 K": [10, 10, 10, 10]}, "seebeck_mass_in_electron_masses": {"300 K": [13, 13, 13, 12], "600 K": [9.7, 9.7, 9.6, 9.4], "900 K": [8.2, 8.3, 8.3, 8.1]}, "highest_power_factor_over_relaxation_time_1e10_W_per_m_K2_s": {"300 K": 18, "600 K": 24, "900 K": 27}, "doping_at_that_power_factor_per_cm3": {"300 K": 1e+21, "600 K": 1e+21, "900 K": 1e+21}, "seebeck_coefficient_at_that_power_factor_microvolt_per_K": {"300 K": 226, "600 K": 281, "900 K": 313}, "gap_of_these_bands_eV": 3.47}, "structure": {"cell": {"a": 5.225, "c": 5.187}, "sites": [["La", "1a", 0, 0, 0], ["Ti", "1d", "1/3", "2/3", 0.5], ["Sb", "1f", "2/3", "1/3", 0.5], ["O", "6l", 0.0019, 0.3754, 0.289]], "relaxed_in": "r²SCAN", "starting_structure": "a calculated one from the Materials Project"}, "ground_state": {"method": "r²SCAN", "program": "dft", "energy_above_hull_meV_per_atom": 8, "magnetic_order": "none"}, "notes_on_the_results": {"notes": ["The holes are so heavy that they may hop rather than move in bands, which the calculation assumes.", "The bands have a gap of 3.47 eV, against a gap of 3.47 eV without spin–orbit coupling. r²SCAN puts empty f bands too low and filled ones too high, so these results would be unreliable if the narrow f bands of La lay near a band edge, which this calculation doesn't tell.", "Within 0.3 eV of their top, the valence bands have maxima at M (one valley), at a point near k = (0.37, −0.18, 0.07) (6 valleys, in one spin–orbit branch, 0.08 eV lower), at A (one valley, shared by 2 bands, 0.09 eV lower), at a point near k = (0.36, −0.18, 0.08) (6 valleys, in one spin–orbit branch, 0.11 eV lower) and further off at other points. Here k is in the reciprocal axes of the conventional cell. Valleys with a barrier of under 15 meV between them count as one. Where the coupling parts the spins, a valley that is named for a point may lie beside it.", "The highest power factor is sought among the dopings of 10¹⁷ to 10²¹ per cm³ that give the coefficient the carriers' own sign, and leave the Fermi level within 0.5 eV of the gap. At 300, 600 and 900 K it is still rising at one of those limits.", "The remaining notes are on the crystal's structure and ground state.", "The crystal lies 8 meV per atom above another structure of this formula, one built by analogy with a form of LaTiTaO₆, in space group Pna2_1."]}, "run_times": {"this_property": ["r²SCAN+SOC single point with band energies, 2 runs (9 atoms, 81 k-points): 8 s (bands at 44 k-points) and 14 s (bands at 95 k-points) on 16 vCPUs (AMD EPYC).", "BoltzTraP2, band interpolation and Boltzmann transport (9 atoms, 22 bands, 99 irreducible k-points): 14 s on 4 vCPUs (Intel Xeon).", "BoltzTraP2, band interpolation and search for valleys (9 atoms, 22 bands, 99 irreducible k-points): 3 s on 4 vCPUs (Intel Xeon).", "Together these used 7.0 vCPU-minutes."]}}